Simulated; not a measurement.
{"formula": "AlAs", "space_group": "F-43m", "property": "an insulator's quasiparticle gap, as photoemission measures it", "method": {"name": "G₀W₀, starting from the crystal as relaxed in r²SCAN", "program": "dft", "settings": {"start": "r²SCAN"}, "as_run": ["G₀W₀ from r²SCAN, by the DFT code, on the structure that r²SCAN relaxed in the DFT code, with the screening's full dependence on frequency and without spin–orbit coupling or phonons."], "by_quantity": ["band gap, least direct gap: G₀W₀ from r²SCAN"], "in_general": "One step of many-body perturbation theory corrects a starting functional's band edges for screened exchange and correlation. Excitons, phonons and spin–orbit coupling, which usually lower absorption edges, are left out. Started from r²SCAN it averaged 0.1 eV above 24 simple solids' measured gaps, and started from HSE06 0.3, scattering by 0.2. From r²SCAN, shallow filled d levels left gaps too narrow, by 1.4 eV in CuCl and 0.5 in ZnO, probably partly because our basis is incomplete. The DFT code calculates the quasiparticle levels. Our own scripts extrapolate them in plane waves and k-points, interpolate the corrections onto the crystal's denser bands, and for heavy atoms may estimate spin–orbit coupling from its effect in r²SCAN."}, "notes": ["G₀W₀ from r²SCAN, by the DFT code, on the structure that r²SCAN relaxed in the DFT code, with the screening's full dependence on frequency and without spin–orbit coupling or phonons."], "structure": {"cell": {"a": 5.678}, "sites": [["Al", "4a", 0, 0, 0], ["As", "4c", 0.25, 0.25, 0.25]], "relaxed_in": "r²SCAN", "starting_structure": "a measured one from the Crystallography Open Database"}, "values": {"band_gap_by_G₀W₀_from_r²SCAN_in_eV": 2.45, "least_direct_gap_by_G₀W₀_from_r²SCAN_in_eV": 3.19, "excess_of_the_least_direct_gap_over_the_band_gap_by_G₀W₀_from_r²SCAN_in_eV": 0.74}, "notes_on_the_results": {"notes": ["Band gap by G₀W₀: 2.45 eV, indirect, from Γ to X. The least direct gap is 3.19 eV, at Γ.", "In r²SCAN, G₀W₀'s two edge states lie 1.81 eV apart. With bare exact exchange in place of r²SCAN's exchange and correlation they would lie 6.9 eV apart, so screening takes back 4.4 eV. The quasiparticles' weights Z are 0.78 at the top and 0.80 at the bottom.", "Convergence: 512 k-points, with the screening and the empty bands cut off at 100 eV, give an unconverged 2.22 eV. Extrapolating the mesh, from 128 and 512 points, changes that by +0.01 eV. Extrapolating the basis, by runs with harder PAW files and cutoffs of up to 600 eV on a coarser mesh, changes it by +0.23 eV. The numerical error is about ±0.05 eV, mostly from the basis.", "Spin–orbit coupling narrows r²SCAN's gap by 0.10 eV, and with its effect on each edge G₀W₀ would give about 2.36 eV."], "on_the_method": {"caveats": ["The numerical error is about ±0.05 eV, mostly from the basis."], "uncertainty_of_the_calculation": {"band gap": "0.05 eV"}}}, "run_times": {"this_calculation": ["G₀W₀@r²SCAN quasiparticle energies with their ground state, 7 runs (2 atoms): from 2 s (2×2×2 k-mesh, 113 bands, 100 eV screening cutoff) to 2.2 min (8×8×8 k-mesh, 113 bands, 100 eV screening cutoff) on 4 vCPUs (Intel Xeon), summing to 5.6 min.", "r²SCAN single point with band energies, 2 runs (2 atoms, 6×6×6 k-mesh): 1 s (bands at 9 k-points) and 2 s (bands at 16 k-points) on 4 vCPUs (Intel Xeon).", "r²SCAN+SOC single point with band energies (2 atoms, 6×6×6 k-mesh, with a search for the band edges over many further k-points): 5 s on 4 vCPUs (Intel Xeon).", "Together these used 23 vCPU-minutes."]}}